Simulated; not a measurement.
{"formula": "MgNbNi2", "space_group": "P4/mmm", "property": "orbital make-up of the electronic states", "method": {"name": "r²SCAN, with Löwdin's projections of the states", "program": "our DFT code", "known_error": "In our tests on 61 crystals, our DFT code and VASP agreed within 0.05 eV on a centre and 1 point on a share nine times in ten, but another choice of orbitals often changes a share by 10 to 60% of itself, and typically moves a centre by 0.1 eV, or by 0.3 for an early metal's d and 0.7 for a metal's p."}, "notes": ["Our DFT code projects the states on free atoms' orbitals, made orthogonal by Löwdin's method, and our own script averages over energy, so counts and shares are approximate.", "A shell's centre is the mean energy of the middle 80% of its filled states, over all its element's atoms, and its marks are the means around their 10% and 90% points. Its count includes its share of the bonds, so a formally empty shell has one too.", "Energies are from the Fermi level, and states are counted down to −12 eV, or −17 for Nb 4d. A shell may have gaps between its marks, so its centre is a mean and needn't be a level. Weight in a distant band can pull a mark far out, and the centre too.", "Densities of states are of both spins, and are converged to about 5%, except beside narrow peaks and in dips. Those at the Fermi level are averaged over about 0.1 eV, so beside a steep edge they take in its tail.", "The rest of the states lies in shells that aren't named, such as most elements' outer s, or in no orbital, as between the atoms. Most metals' empty p shells aren't projected on, so their neighbours' counts and shares take in part of that weight."], "values": {"filled_shells": {"Nb 4d": {"electrons_per_atom": 4.4, "centre_eV": -2.48, "lower_mark_eV": -4.4, "upper_mark_eV": -0.4}, "Ni 3d": {"electrons_per_atom": 8.9, "centre_eV": -2.02, "lower_mark_eV": -3.3, "upper_mark_eV": -1.0}}, "states_at_the_fermi_level_per_eV_per_atom": 0.6, "mean_states_per_eV_per_atom_in_ranges_from_the_fermi_level": {"−1.5 to 0 eV": 1.06, "−0.3 to 0 eV": 0.65, "0 to 0.3 eV": 0.55, "0 to 1.5 eV": 0.58}, "shares_at_the_fermi_level_percent": {"Ni 3d": 46, "Nb 4d": 38, "the rest": 16}, "states_at_the_fermi_level_per_eV_per_atom_of_its_element": {"Nb 4d": 0.92, "Ni 3d": 0.55}}, "structure": {"cell": {"a": 2.803, "c": 7.047}, "sites": [["Mg", "1a", 0, 0, 0], ["Nb", "1b", 0, 0, 0.5], ["Ni", "2h", 0.5, 0.5, 0.247]], "relaxed_in": "r²SCAN", "starting_structure": "a calculated one from the Alexandria database"}, "ground_state": {"method": "r²SCAN", "program": "our DFT code", "energy_above_hull_meV_per_atom": 75, "magnetic_order": "none"}, "notes_on_the_results": {"notes": ["Within 1.5 eV of the Fermi level the density of states, per eV and atom and averaged over about 0.1 eV, is highest (2.72) at the lower end of that range. Within 1.5 eV of the Fermi level it is lowest (0.37) at +1.25 eV."]}, "run_times": {"this_property": ["Our DFT code, r²SCAN single point with density of states (4 atoms, 845 k-points, 5,290-point k-mesh for the density of states): 21 s on 4 vCPUs (AMD EPYC)."]}}